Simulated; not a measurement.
{"formula": "Ni5Ga2Te4", "space_group": "P-3m1", "property": "relaxed structure and formation energy", "method": {"name": "r²SCAN+rVV10", "program": "dft", "known_error": "On layered crystals in our tests, it missed measured formation enthalpies by 0.08 eV per atom and volumes by 1.9% on average. Its competing phases and elements may have used any of our builds. Put on one zero, their energies agreed within 0.13 meV per atom in nine of ten, but about one magnetic run in fifty ended in another state."}, "notes": ["A learned potential took the relaxation's first steps, and DFT finished it. No distortion of lower symmetry was looked for, except any that an order of spins or orbitals brings, so the crystal may be unstable against one.", "The values with spin–orbit coupling rest on a further run, with no atom moved. All the others leave it out.", "The hull is built from a list of measured and predicted phases of these elements, in the same method. Most of those were relaxed by a learned potential and then loosely by DFT, which in a few left the potential's cell as it was.", "In our tests the cohesive energies of 22 transition metals missed by 0.4 eV per atom on average, and a compound carries its elements' errors in proportion.", "The states at the Fermi level are averaged over about 0.1 eV.", "A label such as Ni1 counts that element's sites, in the structure's order.", "The formation energy is relative to ferromagnetic fcc Ni, α-Ga and trigonal Te.", "Our list of phases has no other structure of this formula, so none was compared.", "The relaxed crystal is itself among the listed phases, one from the Materials Project."], "structure": {"cell": {"a": 3.814, "c": 15.4}, "sites": [["Ni", "1a", 0, 0, 0], ["Ni", "2c", 0, 0, 0.1703], ["Ni", "2c", 0, 0, 0.3284], ["Ga", "2d", "1/3", "2/3", 0.254], ["Te", "2d", "1/3", "2/3", 0.593], ["Te", "2d", "1/3", "2/3", 0.9081]], "relaxed_in": "r²SCAN+rVV10", "before_relaxation": {"source": "a calculated one from the Materials Project", "space_group": "P-3m1", "cell": {"a": 3.866, "c": 15.495}, "sites": [["Ni", "1a", 0, 0, 0], ["Ni", "2c", 0, 0, 0.1684], ["Ni", "2c", 0, 0, 0.3282], ["Ga", "2d", "1/3", "2/3", 0.255], ["Te", "2d", "1/3", "2/3", 0.5941], ["Te", "2d", "1/3", "2/3", 0.9084]]}}, "values": {"formation_energy_eV_per_atom": -0.241, "energy_above_hull_meV_per_atom": 74, "cohesive_energy_eV_per_atom": 3.93, "band_gap_eV": 0.0, "states_at_fermi_level_per_eV_per_atom": 0.5, "unenhanced_sommerfeld_coefficient_mJ_per_K2_per_mol_of_atoms": 1.19, "density_g_per_cm3": 8.07, "volume_Å3_per_atom": 17.64, "magnetic_order": "none", "formation_energy_with_spin_orbit_eV_per_atom": -0.236, "band_gap_with_spin_orbit_eV": 0.0, "states_at_fermi_level_with_spin_orbit_per_eV_per_atom": 0.5, "dimensions_of_bonding": 2, "is_polar": false, "nearest_neighbours_Å": {"Ni–Ni": 2.43, "Ni–Ga": 2.48, "Ni–Te": 2.51}, "neighbours": {"Ni1": "6 Te at 2.62 Å and 2 Ni at 2.62 Å [NiTe₆ octahedron, angles 86 to 94°]", "Ni2": "2 Ni at 2.43 and 2.62 Å, 3 Te at 2.51 Å and 3 Ga at 2.55 Å", "Ni3": "1 Ni at 2.43 Å, 3 Ga at 2.48 Å and 3 Te at 2.51 Å", "Ga": "6 Ni (3 at 2.48 and 3 at 2.55 Å)", "Te1": "3 Ni at 2.51 Å", "Te2": "6 Ni (3 at 2.51 and 3 at 2.62 Å)"}, "shortest_distances_of_other_pairs_Å": {"Ga–Ga": 3.81}, "lowest_mixture_of_other_formulas": [{"formula": "Ni3GaTe2", "space_group": "P6_3/mmc", "share_of_atoms": 0.89, "formation_energy_eV_per_atom": -0.31, "structure_is_from": "OQMD"}, {"formula": "Ga7Te10", "space_group": "R32", "share_of_atoms": 0.081, "formation_energy_eV_per_atom": -0.388, "structure_is_from": "the Materials Project"}, {"formula": "NiTe2", "space_group": "P-3m1", "share_of_atoms": 0.029, "formation_energy_eV_per_atom": -0.245, "structure_is_from": "the Materials Project"}], "energy_above_that_mixture_meV_per_atom": 74}, "notes_on_the_results": {"notes": ["Through its 6 Te, Ni1 shares faces with 2 Ni, edges with 6 Ni, and corners with 12 Ni (Ni–Te–Ni 129°). Through its 3 Te, Ni2 shares a face with 1 Ni, and corners with 12 Ni (Ni–Te–Ni 99 to 129°). Through its 3 Te, Ni3 shares corners with 6 Ni (Ni–Te–Ni 99°). That count leaves out Ga.", "The strongest bonds, judged by their lengths, form layers, and the shortest contact between those is Te–Te at 3.61 Å.", "No lower state came from starting with parallel or opposed spins."]}, "run_times": {"relaxation_and_ground_state": ["r²SCAN+rVV10 single point, 3 runs (11 atoms): from 12 s (225 k-points, light settings) to 33 s (288 k-points, light settings) on 4 vCPUs (Intel Xeon), summing to 69 s.", "r²SCAN+rVV10 single point, 8 runs (spin-polarised, light settings): from 4 s (11 atoms, 225 k-points) to 18 s (22 atoms, 144 k-points) on 16 vCPUs, summing to 86 s.", "r²SCAN+rVV10 relaxation, 2 runs (11 atoms): 8 s (225 k-points, 6 steps) and 13 s (676 k-points, 4 steps) on 16 vCPUs (AMD EPYC).", "r²SCAN+rVV10 single point with band energies (11 atoms, 300 k-points, bands at 178 k-points): 13 s on 16 vCPUs (AMD EPYC).", "r²SCAN+rVV10 single point with density of states (11 atoms, 144 k-points, 1,152-point k-mesh for the density of states): 7 s on 16 vCPUs (AMD EPYC).", "r²SCAN+rVV10+SOC single point with density of states (11 atoms, 144 k-points, 1,152-point k-mesh for the density of states): 19 s on 16 vCPUs (AMD EPYC).", "Together these used 44 vCPU-minutes."]}}